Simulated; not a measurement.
{"formula": "SnSe", "space_group": "Fm-3m", "property": "a calculation that gave no result", "of": {"calculation": "the study of a defect", "settings": {"put": "vacancy", "on": "Se", "light": true}}, "method": {"name": "the study of a defect, for the crystal as relaxed in r²SCAN+rVV10", "program": "dft"}, "notes": ["The remaining notes are on the crystal's structure and ground state.", "A real form can lie above another if it is made at high pressure or temperature. DFT can also misrank two forms, as r²SCAN puts rutile above anatase, and hcp Co above bcc.", "The ground state's two gaps alone don't show whether spin–orbit coupling has inverted the bands."], "caution": "The crystal's structure or ground state is in some doubt; see the notes after the results.", "structure": {"cell": {"a": 5.982}, "sites": [["Sn", "4a", 0, 0, 0], ["Se", "4b", 0.5, 0.5, 0.5]], "relaxed_in": "r²SCAN+rVV10", "starting_structure": "a calculated one from the Materials Project"}, "ground_state": {"method": "r²SCAN+rVV10", "program": "dft", "energy_above_hull_meV_per_atom": 40, "magnetic_order": "none"}, "notes_on_the_results": {"notes": ["The crystal has no gap in HSE06, so its defects have no levels.", "The remaining notes are on the crystal's structure and ground state.", "The crystal lies 40 meV per atom above another structure of this formula, one from the Materials Project in space group Pnma.", "The ground state's bands, in r²SCAN+rVV10, touch or overlap only slightly, and that functional can close a real gap."]}, "run_times": {"this_calculation": ["r²SCAN single point, 2 runs (2 atoms): 5 s (6×6×6 k-mesh) and 5 s (9×9×9 k-mesh) on 4 vCPUs (AMD EPYC).", "r²SCAN single point with band energies, 6 runs (2 atoms, 432 k-points): from 4 s (bands at 32 k-points) to 8 s (bands at 417 k-points) on 4 vCPUs (AMD EPYC), summing to 32 s.", "HSE06 single point with band energies, 2 runs (2 atoms, 7×7×7 k-mesh): 19 s (bands at 3 k-points) and 39 s (bands at 14 k-points) on 16 vCPUs (Intel Xeon).", "Together these used 18 vCPU-minutes."]}}